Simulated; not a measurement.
{"step": "PF2* → PF* + F*", "face": "NiSi(010)", "about": "Part of a network of reactions for the thermal atomic layer deposition of NiSi on itself. The slab was cut from the crystal at rev-vdW-DF2's lattice (a = 5.156, b = 3.364, c = 5.600 Å), and is 6.7 Å thick, with its lowest 40% of atoms held and Ni and Si outermost. In rev-vdW-DF2 its surface energy is 16% above that of the lowest face that was tried, (111), at chemical potentials midway between those of the film's equilibria with its two neighbouring solids. In rev-vdW-DF2's tests of this slab with Cl, CO and an adatom, a finer k-mesh than the energies' moved an energy of adsorption by up to 0.01 eV (0.9%), a wider cell (where the site was the same) by 0.05 eV (3.9%), and more held layers by 0.03 eV (2.3%), where the percentages are of those energies' mean size. Large adsorbates in the wide cell also shift the top atoms sideways, by up to 0.5 Å, which those tests don't cover. ", "method": "Plane-wave PAW DFT in our DFT code. rev-vdW-DF2 made the structures and vibrations, from starts that learned potentials proposed, and r²SCAN+rVV10, optB88-vdW and RPBE are single points on those structures. optB88-vdW is close kin to rev-vdW-DF2, so their agreement shows little, and RPBE has no dispersion, so it binds large fragments too weakly. A star marks what is adsorbed. Each fragment is alone in its cell on a clean face, where a film that grows is crowded and rough. Energies are electronic, with no zero-point energy unless they say so. The slab is Ni40Si40, with its lowest 32 atoms held, in a cell of 1.16 nm² by 22.5 Å, with a dipole correction. Its k-mesh is 2×2 shifted for structures and 3×3 shifted for energies, which are extrapolated from a Gaussian smearing of 0.2 eV. Each energy had a search for lower electronic states. rev-vdW-DF2's also tested for a magnet, and the other methods have spin only where it found one. Wavenumbers are with the slab held still, so by the reduced mass the stretch of a bond to one of its atoms is too low, by up to about half where that atom is much the lighter. Reactants and products are each at their lowest found, and apart, from runs that aren't among those timed here. Atoms count as bonded within 1.22 times the sum of their covalent radii plus 0.1 Å, and hollows of different stacking aren't told apart.", "search": "The learned potential PET-MAD began 18 scans and 40 guesses with the bonds half made, and refined the lowest, which it also tried at 24 other places. Another learned potential climbed from 32 copies of the lowest tops. DFT tried 2 of the lowest paths, and a lower one may exist. Moves between sites and conformers are taken to be faster than the step. One calculator jumped between all these structures, which is the likely cause of any warning on its trajectory's energy.", "known_errors": ["Against 15 barriers of small molecules on Ru, Rh, Ir and NiAl, derived from measurements (three are those of functionals that match molecular beams, one of them RPBE), the mean absolute error was 0.41 eV (46% of the mean size) in rev-vdW-DF2, 0.50 (55%) in r²SCAN+rVV10, 0.35 (39%) in optB88-vdW and 0.16 (18%) in RPBE. On average rev-vdW-DF2 put the 7 from the gas 0.56 eV (77%) too low, the 5 splittings on the surface 0.29 eV (31%) too low and the 3 recombinations 0.28 eV (22%) too high. In rev-vdW-DF2, 29 differences between them of over 0.2 eV (0.87 on average) were 58% off, and 86% had the right sign. So rev-vdW-DF2 missed our pass mark (0.2 eV and 25%, with differences under 50% off and 85% right in sign). RPBE met it. Trends between faces are barely tested. No measured case had a halogen, a precursor or a large ligand, or was on Mo or a silicide.", "A random 162 steps were searched again on PET-MAD alone, about three times as hard and from another seed. In rev-vdW-DF2 its top was over 0.1 eV lower (about 14% of a typical barrier) in 24, and that much higher in 11. Only 10 of the lower ones were converged saddles that lead to the products, and those were at most 0.5 eV lower.", "As a test of the program alone, VASP made r²SCAN+rVV10 single points on the same structures for 1099 steps of smaller fragments without spin. Its barriers differed from our DFT code's by a mean 0.004 eV (0.6% of their mean size), and by at most 0.03."], "outcome": "The top is a saddle that was converged on DFT's forces, with a negative curvature along its mode. DFT relaxations from its two sides gave the structures before and after it. Those could stop at 0.05 eV/Å, so either may be a shelf and no true minimum.", "top_above_the_reactants_eV": {"rev-vdW-DF2": 0.16, "r²SCAN+rVV10": 0.19, "optB88-vdW": 0.19, "RPBE": 0.23, "range": "0.07 eV, 36% of their mean size (0.03 eV without RPBE)"}, "reaction_energy_eV": {"rev-vdW-DF2": -1.29, "r²SCAN+rVV10": -1.51, "optB88-vdW": -1.28, "RPBE": -1.28, "range": "0.23 eV, 17% of their mean size (0.23 eV without RPBE)", "signs": "agree"}, "rates": {"about": "By transition-state theory, at kT/h over the highest in free energy of the top and the two sides, with no tunnelling, diffusion or count of equivalent paths. Where two fragments meet, a constant is per site, and is to be multiplied by both coverages. The adsorbate's atoms vibrate harmonically on a rigid slab, with imaginary modes and those under 50 cm⁻¹ raised to that, which understates the entropy of what is loosely bound.", "°C": [200, 300, 400], "forward": {"rev-vdW-DF2_zero_point_change_to_the_top_eV": -0.02, "rev-vdW-DF2_prefactor_over_the_top_at_300_°C_per_s": "2.5e+12", "log10_rate_constant_per_s": {"rev-vdW-DF2": [10.9, 11.2, 11.4], "r²SCAN+rVV10": [10.6, 11.0, 11.2], "optB88-vdW": [10.6, 11.0, 11.2], "RPBE": [10.2, 10.6, 10.9], "range": [0.7, 0.6, 0.5], "range_without_RPBE": [0.3, 0.2, 0.2]}}, "backward": {"rev-vdW-DF2_zero_point_change_to_the_top_eV": -0.01, "rev-vdW-DF2_prefactor_over_the_top_at_300_°C_per_s": "2.3e+12", "log10_rate_constant_per_s": {"rev-vdW-DF2": [-3.0, -0.3, 1.6], "r²SCAN+rVV10": [-5.7, -2.5, -0.3], "optB88-vdW": [-3.2, -0.5, 1.4], "RPBE": [-3.6, -0.8, 1.2], "range": [2.7, 2.2, 1.9], "range_without_RPBE": [2.7, 2.2, 1.9]}}}, "in_rev-vdW-DF2": {"apart": {"PF2*": "P to 1 Ni and 1 Si", "F*": "F to 1 Si", "PF*": "P to 1 Ni and 2 Si"}, "along_the_path": {"before": {"eV_against_the_top_on_the_structures_mesh": -0.18, "parting_P2–F3_Å": 1.62, "bonded": "P to 1 Ni and 1 Si"}, "top": {"eV_against_the_top_on_the_structures_mesh": 0.0, "parting_P2–F3_Å": 1.77, "bonded": "P to 1 Ni and 2 Si; F to 1 Si"}, "after": {"eV_against_the_top_on_the_structures_mesh": -1.28, "parting_P2–F3_Å": 3.21, "bonded": "P to 1 Ni and 2 Si; F to 1 Si"}}, "at_the_top": {"bonds_to_the_slab_Å": {"P2–Ni(s)": [2.17], "P2–Si(s)": [2.31, 2.7], "F3–Si(s)": [2.15]}, "own_bonds_Å": {"F1–P2": 1.6, "P2–F3": 1.77}, "bader_charge_e": -0.69, "bader_charges_e": {"F1": -0.79, "P2": 0.89, "F3": -0.8}, "work_function_eV": {"clean": 5.01, "with_it": 5.15}, "d_band_centre_of_the_bonded_atoms_when_clean_eV": -1.77, "largest_move_of_a_slab_atom_Å": 0.17, "wavenumbers_cm-1": "111i 110 128 164 199 316 377 476 769", "structure_Å": "F1 0.00 0.00 2.91; P2 0.04 -0.43 1.37; F3 -0.52 -2.06 1.74; Si(s) 0.38 -2.66 -0.11; Si(s) -1.77 0.08 0.03; Ni(s) 1.73 -0.83 0.06"}}, "run_times": ["a search for a fragment's poses with the learned potential PET-MAD (83 atoms): 624 s on 16 vCPUs (AMD EPYC).", "a search for a step's saddles with the learned potential PET-MAD (83 atoms): 706 s on 16 vCPUs (AMD EPYC).", "rev-vdW-DF2 search for a saddle and its ends in our DFT code, with the learned potential PET-MAD choosing the steps (83 atoms): 443 s on 16 vCPUs (AMD EPYC).", "rev-vdW-DF2 relaxation of a slab in our DFT code (80 atoms): 40 s on 16 vCPUs (Intel Xeon).", "rev-vdW-DF2 single point on a slab in our DFT code, with a search for lower electronic states, 3 runs (80 to 83 atoms): 25 to 805 s each on 16 vCPUs (AMD EPYC, Intel Xeon).", "r²SCAN+rVV10 single point on a slab in our DFT code, with a search for lower electronic states, 2 runs (80 to 83 atoms): 198 to 243 s each on 16 vCPUs (Intel Xeon).", "optB88-vdW single point on a slab in our DFT code, with a search for lower electronic states, 2 runs (80 to 83 atoms): 48 to 93 s each on 16 vCPUs (Intel Xeon).", "RPBE single point on a slab in our DFT code, with a search for lower electronic states, 2 runs (80 to 83 atoms): 28 to 30 s each on 16 vCPUs (AMD EPYC, Intel Xeon).", "searches for saddles and their ends with a learned potential, and not DFT (83 atoms): 12 s on one shared H100.", "rev-vdW-DF2 force constants of an adsorbate by finite differences in our DFT code (83 atoms): 805 s on 16 vCPUs (Intel Xeon)."]}